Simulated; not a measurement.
{"formula": "Sr2CaPt9", "space_group": "R-3m", "property": "orbital make-up of the electronic states", "method": {"name": "r²SCAN, with Löwdin's projections of the states", "program": "our DFT code", "known_error": "In our tests on 61 crystals, our DFT code and VASP agreed within 0.05 eV on a centre and 1 point on a share nine times in ten, but another choice of orbitals often changes a share by 10 to 60% of itself, and typically moves a centre by 0.1 eV, or by 0.3 for an early metal's d and 0.7 for a metal's p."}, "notes": ["Our DFT code projects the states on free atoms' orbitals, made orthogonal by Löwdin's method, and our own script averages over energy, so counts and shares are approximate.", "A shell's centre is the mean energy of the middle 80% of its filled states, over all its element's atoms, and its marks are the means around their 10% and 90% points. Its count includes its share of the bonds, so a formally empty shell has one too.", "Energies are from the Fermi level, and states are counted down to −12 eV. A shell may have gaps between its marks, so its centre is a mean and needn't be a level. Weight in a distant band can pull a mark far out, and the centre too.", "Densities of states are of both spins, and are converged to about 5%, except beside narrow peaks and in dips. Those at the Fermi level are averaged over about 0.1 eV, so beside a steep edge they take in its tail.", "The rest of the states lies in shells that aren't named, such as most elements' outer s, or in no orbital, as between the atoms. Most metals' empty p shells aren't projected on, so their neighbours' counts and shares take in part of that weight.", "The empty d shells of Sr and Ca are projected on for the shares, and not for the counts.", "The d shells of Sr and Ca are wide enough to take in part of the neighbours' states, so their weight at the Fermi level can be too high.", "These states are calculated without spin–orbit coupling, which would split Pt 5d."], "values": {"filled_shells": {"Pt 5d": {"electrons_per_atom": 9.1, "centre_eV": -3.21, "lower_mark_eV": -5.4, "upper_mark_eV": -1.1}}, "states_at_the_fermi_level_per_eV_per_atom": 0.57, "mean_states_per_eV_per_atom_in_ranges_from_the_fermi_level": {"−1.5 to 0 eV": 0.87, "−0.3 to 0 eV": 0.49, "0 to 0.3 eV": 0.64, "0 to 1.5 eV": 0.42}, "shares_at_the_fermi_level_percent": {"Pt 5d": 80, "Sr 4d": 4, "Ca 3d": 2, "the rest": 15}, "states_at_the_fermi_level_per_eV_per_atom_of_its_element": {"Sr 4d": 0.12, "Ca 3d": 0.11, "Pt 5d": 0.61}}, "structure": {"cell": {"a": 5.437, "c": 26.723}, "sites": [["Sr", "6c", 0, 0, 0.1407], ["Ca", "3a", 0, 0, 0], ["Pt", "3b", 0, 0, 0.5], ["Pt", "6c", 0, 0, 0.332], ["Pt", "18h", 0.1659, 0.8341, 0.2509]], "relaxed_in": "r²SCAN", "starting_structure": "a calculated one from the Open Quantum Materials Database"}, "ground_state": {"method": "r²SCAN", "program": "our DFT code", "energy_above_hull_meV_per_atom": 32, "magnetic_order": "none"}, "notes_on_the_results": {"notes": ["Within 1.5 eV of the Fermi level the density of states, per eV and atom and averaged over about 0.1 eV, is highest (1.57) at −1.45 eV. Within 1.5 eV of the Fermi level it is lowest (0.24) at +0.95 eV."]}, "run_times": {"this_property": ["Our DFT code, r²SCAN single point with density of states, 2 runs (12 atoms, 8×8×8 k-mesh, 14×14×14 k-mesh for the density of states): 29 to 37 s each on 16 vCPUs (AMD EPYC).", "Of these, the runs added for the analysis of the shells (methods run: r²SCAN) used 9.9 vCPU-minutes.", "Of these, the runs added for the analysis of the Fermi level (methods run: r²SCAN) used 7.7 vCPU-minutes.", "A calculation may also rest on runs that weren't added for it."]}}